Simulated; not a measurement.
{"formula": "Ca2Co(BO3)2", "space_group": "C2/m", "property": "lattice thermal conductivity", "of": {"temperature_K": 600}, "method": {"name": "the phonons' Boltzmann equation by relaxation times, with three-phonon and isotope scattering but none by spins, and wave-like tunnelling between branches, on forces from r²SCAN+U", "program": "The DFT code and phono3py 4.13, with our own scripts for the force constants", "known_error": "In our tests near 300 K, some in PBEsol, crystals that were too anharmonic for this method or had imaginary modes came out at 0.3 to 4 times the measured value."}, "notes": ["The crystal is taken as perfectly ordered, and any mixing of its elements on one kind of site, as in a solid solution, would usually lower the conductivity, and greatly if their masses differ widely.", "An element's sites are numbered in the order in which the structure lists them.", "Wavevectors q are in the reciprocal axes of the conventional cell.", "The remaining notes are on the crystal's structure and ground state.", "In our tests on oxides, the gap in r²SCAN with a U missed measured ones by 0.5 eV on average, and was about as often too wide as too narrow.", "r²SCAN+U can choose the wrong magnetic order, or give one to a crystal that really has none."], "caution": "Some of these results are doubtful; see the notes after them.", "values": {"conductivity_W_per_m_K": null}, "structure": {"cell": {"a": 8.651, "b": 5.053, "c": 5.929, "beta": 117.69}, "sites": [["Ca", "4i", 0.2029, 0, 0.6832], ["Co", "2a", 0, 0, 0], ["B", "4i", 0.4497, 0, 0.2422], ["O", "4i", 0.2727, 0, 0.1349], ["O", "8j", 0.0439, 0.2663, 0.2944]], "relaxed_in": "r²SCAN+U (U = 2.3 eV on Co)", "starting_structure": "a calculated one from the Alexandria database"}, "ground_state": {"method": "r²SCAN+U", "program": "dft", "energy_above_hull_meV_per_atom": 20, "magnetic_order": "antiferromagnetic"}, "notes_on_the_results": {"notes": ["Those differ slightly, which adds to the error of any difference between the runs, and can by itself fail a check.", "The conductivity isn't settled, since the fitted force constants give imaginary phonons, among them a long sound wave of 2i cm⁻¹ at q = (0, 1/9, 0) (in the Brillouin zone of C2/m), moving the atoms mostly along c, with 38% of its kinetic energy on O (25% on O2 and 13% on O1), 31% on Ca and 22% on Co, which may be the fit's error or a real instability.", "With the imaginary modes simply left out, phono3py gives 2.4 W/(m K) at 600 K, as a mean over directions, with principal values from 2.1 to 2.7. That is by relaxation times and tunnelling, and without four-phonon scattering. It may be far off, and counts as no value. In our test in DFT, five real crystals with modes of up to 110i cm⁻¹ came out at 0.3 to 1.9 times their measured conductivities.", "The forces are those of the antiferromagnetic state that was calculated, at 0 K. Its spins or orbitals then have less symmetry than the crystal, so the fit averages the force constants over their domains, and misses the harmonic forces by 0.9%. Heat that the spins carry is left out, and so is their scattering of phonons. That scattering would lower the lattice's part, above all where the spins are disordered. In our test at 300 K, MnF₂, MnO and MnTe, and NiO and Fe₂O₃ with a U, came out at 0.7 to 1.4 times their measured conductivities, but Cr₂O₃ at 3.4 times.", "A separate calculation of its harmonic spectrum, by frozen waves, found no imaginary mode at its own wavevectors."]}, "run_times": {"this_property": ["Drawing of randomly displaced supercells: 3 s on 4 vCPUs (Intel Xeon).", "r²SCAN+U single point, 67 runs (spin-polarised): from 29 s (88 atoms, 4 k-points) to 10 min (110 atoms, 2×2×2 k-mesh) on 16 vCPUs, summing to 2.7 h.", "r²SCAN+U single point (88 atoms, 4 k-points, spin-polarised): 12 min on 16 vCPUs (Intel Xeon).", "PBEsol+U single point, 4 runs (22 atoms, spin-polarised): from 13 s (24 k-points, light settings) to 52 s (48 k-points) on 4 vCPUs (Intel Xeon), summing to 1.9 min.", "PBEsol+U single point (22 atoms, 168 k-points, spin-polarised): 25 s on 16 vCPUs (Intel Xeon).", "PBEsol+U search for the lowest filling of the orbitals, 2 runs (22 atoms, 18 k-points, spin-polarised, light settings): 19 to 79 s each on 4 vCPUs (Intel Xeon).", "PBEsol+U relaxation (22 atoms, 48 k-points, spin-polarised, 7 steps): 15 s on 16 vCPUs (AMD EPYC).", "PBEsol+U single point with band energies, 2 runs (22 atoms, 168 k-points, spin-polarised): 36 s (bands at 61 k-points) and 47 s (bands at 173 k-points) on 16 vCPUs (Intel Xeon).", "PBEsol+U DFPT permittivity and Born charges with their ground state (22 atoms, 72 k-points, further k-points of its own for the field's response, spin-polarised): 2.0 min on 16 vCPUs (Intel Xeon).", "phono3py, harmonic phonons, after a fit of force constants to given forces (11 atoms, 810 q-points): 65 s on 16 vCPUs (AMD EPYC).", "phono3py, phonon Boltzmann transport by relaxation times with three-phonon scattering, after a fit of force constants to given forces (11 atoms, 810 q-points): 4.0 min on 16 vCPUs (AMD EPYC).", "Together these used 49 vCPU-hours."]}}